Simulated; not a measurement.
{"formula": "Ba3Cu2Sb4", "space_group": "C2/m", "property": "optical response and colour of a metal", "method": {"name": "r²SCAN+rVV10", "program": "dft", "known_error": "In our tests on 21 metals, its reflectance near 633 nm missed the measured one by 4 percentage points in the median, but by 19 to 28 in copper, TiN and AuAl₂, and in an earlier test by 38 in VN."}, "notes": ["The spectrum is that of independent particles, without local fields or spin–orbit coupling. The free electrons' damping isn't calculated, but taken as 0.1 eV. The transitions between bands are smeared by 0.1 eV, and their lifetimes, which would smooth peaks and dips, are left out.", "A reflectance is a flat surface's at normal incidence, and the colour is that of its mirror reflection in daylight. They and ε are means over polarisations. The film is free-standing and has that mean ε, and the sunlight is AM1.5G. The sphere is far smaller than the wavelength, and a value for a range is a mean over photon energy.", "r²SCAN+rVV10 puts the filled d bands of Cu too high, so any transitions from them begin too low, in a true metal by some tenths of an eV.", "The remaining notes are on the crystal's structure and ground state.", "The ground state's two gaps alone don't show whether spin–orbit coupling has inverted the bands."], "caution": "Some of these results are doubtful; see the notes after them.", "values": {"unscreened_plasma_energy_of_free_electrons_eV": null, "polarisation_of_plasmon_and_onset": "none, as they are those of the mean ε", "lowest_plasmon_eV": null, "interband_onset_eV": null, "reflectance_percent": {"450 nm": 41, "550 nm": 40, "633 nm": 47, "650 nm": 48}, "permittivity_at_633_nm": {"ε1": 0.52, "ε2": 13}, "interband_ε2": {"0.5 eV": 17, "0.75 eV": 25, "1 eV": 21, "1.25 eV": 19, "1.5 eV": 19, "2 eV": 12, "3 eV": 10, "5 eV": 7.4}, "colour_CIELAB": {"L*": 71, "a*": 5, "b*": 1, "C*": 5}, "sunlight_absorbed_by_an_opaque_piece_percent": 55, "daylight_through_a_10_nm_film_percent": 39, "width_of_hyperbolic_range_eV": 0.0, "absorption_of_a_small_sphere_in_water_um2_per_um3": {"400 to 700 nm": 17, "700 to 1350 nm": 4.4}, "mean_interband_ε2_from_800_to_2500_nm": 21}, "structure": {"cell": {"a": 12.873, "b": 4.611, "c": 9.742, "beta": 101.92}, "sites": [["Ba", "2a", 0, 0, 0], ["Ba", "4i", 0.3576, 0, 0.3426], ["Cu", "4i", 0.3752, 0, 0.7212], ["Sb", "4i", 0.0839, 0, 0.3633], ["Sb", "4i", 0.2812, 0, 0.926]], "relaxed_in": "r²SCAN+rVV10", "starting_structure": "a calculated one from the Alexandria database"}, "ground_state": {"method": "r²SCAN+rVV10", "program": "dft", "energy_above_hull_meV_per_atom": 38, "magnetic_order": "none"}, "notes_on_the_results": {"notes": ["In this method it is a semimetal, whose few free carriers depend on how the Fermi level is smeared. Their plasma energy comes out about 0.7 eV (1.0 along b, 0.8 at 29° from c and 0.1 at 41° from a), which is too rough to count as a value, and the plasmon gets none either.", "Up to 8 eV, the mean ε₂ of the transitions between bands has a local peak of 26 at 0.8 eV. It is already over 1 at 0.3 eV, the lowest energy that is looked at, so no onset is given.", "At 633 nm, by axis, ε is −7.3 + 17i at 33° from c, 0.25 + 15i along b and 8.6 + 7.7i at 45° from a. Depending on the polarisation, the reflectance runs from 32 to 61%, a contrast of 28 points by the unrounded values.", "The absorption of a small sphere of it in water has no strong, clear peak between 0.5 and 5 eV, but rises to 58 μm² per μm³ by 5 eV. The sphere's plasmon needs ε₁ near −3.5 and a small ε₂.", "From 2.55 eV to 6.16 eV, ε₁ is negative for one polarisation and positive for another, and that is the widest of several such stretches. But to count as hyperbolic it has to be larger in size than ε₂ in both, and no such range is 0.05 eV wide. Within that stretch it comes nearest at 5.22 eV, where ε is −2.3 + 6.8i along b and 2.6 + 7.8i at 40° from a.", "The remaining notes are on the crystal's structure and ground state.", "The ground state's bands, in r²SCAN+rVV10, touch or overlap only slightly, and that functional can close a real gap."]}, "run_times": {"this_property": ["r²SCAN+rVV10 single point with independent-particle optics (9 atoms, 120 k-points, 60-point k-mesh for the optics, 155 bands, k·p interpolation between the k-points): 1.8 min on 4 vCPUs (AMD EPYC)."]}}